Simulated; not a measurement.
{"series": "The ions of RuOₙH2, in the gas", "what_changes": "the number of O ligands, n", "about": "These values are gathered from the members' own records, and the series may have further members that aren't given here. A pair of members is compared in the methods that have both. The methods disagree on it if two put it in opposite orders, each by more than any stated margin, and it's otherwise too close to tell if one is within that margin. Signs are counted likewise. A percentage is null where the mean size is within the margin. Agreement between methods doesn't show that they're right.", "quantities": [{"quantity": "the vertical ionisation energy, in eV", "methods_and_checks": ["Single points in PySCF, in a triple-zeta basis with diffuse functions (quadruple zeta for CCSD(T)), on ωB97X-D3(BJ) structures, with a shared spin–orbit shift and, unless the value is vertical, zero-point energy. A member may never have been made. The check that follows covers only the members that are marked as within it. On 24 measured vertical ionisation energies of transition metals' compounds (d⁰ and d¹⁰ halides and oxides, metallocenes and two carbonyls), ωB97M-V is off by a mean of 0.22 eV (2.3%), which passes the limit of 5% that was set beforehand, as do its trends."], "members": [{"member": "RuH2", "ωB97M-V": 8.36, "PBE0-D3(BJ)": 8.32, "r²SCAN-D4": 8.37, "B2GP-PLYP-D3(BJ)": 8.35, "CCSD(T)": 8.29}, {"member": "Ru(O)H2", "note": "In the reference determinant of CCSD(T), Ru(O)H2⁺ at the neutral's structure is a mixture of spins (⟨S²⟩ is 0.96, against 0.75 for a pure doublet), which makes CCSD(T) less sure.", "ωB97M-V": 9.31, "PBE0-D3(BJ)": 9.38, "r²SCAN-D4": 9.34, "B2GP-PLYP-D3(BJ)": 8.96, "CCSD(T)": 9.15}, {"member": "RuO2H2", "note": "The double hybrid lies 0.96 eV outside the other functionals' range for this value. Either side may be wrong, as where one determinant describes a species badly. In the reference determinant of B2GP-PLYP-D3(BJ), RuO2H2⁺ at the neutral's structure is a mixture of spins (⟨S²⟩ is 0.99, against 0.75 for a pure doublet), which makes B2GP-PLYP-D3(BJ) less sure.", "ωB97M-V": 11.21, "PBE0-D3(BJ)": 11.06, "r²SCAN-D4": 10.83, "B2GP-PLYP-D3(BJ)": 12.17, "CCSD(T)": 10.99}], "agreement": {"margin": 0.05, "all methods": {"on_each_member's_sign": {"agree": 3, "disagree": 0}, "on_each_pair's_order": {"agree": 3, "disagree": 0}}, "PBE0-D3(BJ) against ωB97M-V": {"on_each_member's_sign": {"agree": 3, "disagree": 0}, "on_each_pair's_order": {"agree": 3, "disagree": 0}, "mean_difference": -0.04, "mean_absolute_difference_as_percent_of_the_mean_size": 0.9, "mean_absolute_difference_in_changes_between_members_as_percent_of_their_mean_size": 7.7}, "r²SCAN-D4 against ωB97M-V": {"on_each_member's_sign": {"agree": 3, "disagree": 0}, "on_each_pair's_order": {"agree": 3, "disagree": 0}, "mean_difference": -0.113, "mean_absolute_difference_as_percent_of_the_mean_size": 1.5, "mean_absolute_difference_in_changes_between_members_as_percent_of_their_mean_size": 14.4}, "B2GP-PLYP-D3(BJ) against ωB97M-V": {"on_each_member's_sign": {"agree": 3, "disagree": 0}, "on_each_pair's_order": {"agree": 3, "disagree": 0}, "mean_difference": 0.2, "mean_absolute_difference_as_percent_of_the_mean_size": 4.6, "mean_absolute_difference_in_changes_between_members_as_percent_of_their_mean_size": 46.0}, "CCSD(T) against ωB97M-V": {"on_each_member's_sign": {"agree": 3, "disagree": 0}, "on_each_pair's_order": {"agree": 3, "disagree": 0}, "mean_difference": -0.15, "mean_absolute_difference_as_percent_of_the_mean_size": 1.6, "mean_absolute_difference_in_changes_between_members_as_percent_of_their_mean_size": 5.3}}}, {"quantity": "the adiabatic ionisation energy, in eV"}, {"quantity": "the adiabatic electron affinity, in eV", "methods_and_checks": ["Single points in PySCF, in a triple-zeta basis with diffuse functions (quadruple zeta for CCSD(T)), on ωB97X-D3(BJ) structures, with a shared spin–orbit shift and, unless the value is vertical, zero-point energy. A member may never have been made. Each ion has the lowest form that any start reached. Other isomers weren't searched for, and may lie lower. The check that follows covers only the members that are marked as within it. On 36 measured adiabatic electron affinities of transition metals' compounds (mostly oxides and carbonyls, with only two halides), ωB97M-V is off by a mean of 0.20 eV (9.8%), which passes the limit of 12% that was set beforehand, as do its trends."], "members": [{"member": "RuH2", "ωB97M-V": 1.06, "PBE0-D3(BJ)": 0.87, "r²SCAN-D4": 0.85, "B2GP-PLYP-D3(BJ)": 0.98, "CCSD(T)": 1.07}, {"member": "Ru(O)H2", "ωB97M-V": 1.76, "PBE0-D3(BJ)": 1.57, "r²SCAN-D4": 1.51, "B2GP-PLYP-D3(BJ)": 1.58, "CCSD(T)": 1.72}, {"member": "RuO2H2", "ωB97M-V": 2.17, "PBE0-D3(BJ)": 2.1, "r²SCAN-D4": 2.0, "B2GP-PLYP-D3(BJ)": 1.75, "CCSD(T)": 1.9}], "agreement": {"margin": 0.05, "all methods": {"on_each_member's_sign": {"agree": 3, "disagree": 0}, "on_each_pair's_order": {"agree": 3, "disagree": 0}}, "PBE0-D3(BJ) against ωB97M-V": {"on_each_member's_sign": {"agree": 3, "disagree": 0}, "on_each_pair's_order": {"agree": 3, "disagree": 0}, "mean_difference": -0.15, "mean_absolute_difference_as_percent_of_the_mean_size": 9.0, "mean_absolute_difference_in_changes_between_members_as_percent_of_their_mean_size": 10.8}, "r²SCAN-D4 against ωB97M-V": {"on_each_member's_sign": {"agree": 3, "disagree": 0}, "on_each_pair's_order": {"agree": 3, "disagree": 0}, "mean_difference": -0.21, "mean_absolute_difference_as_percent_of_the_mean_size": 12.6, "mean_absolute_difference_in_changes_between_members_as_percent_of_their_mean_size": 7.2}, "B2GP-PLYP-D3(BJ) against ωB97M-V": {"on_each_member's_sign": {"agree": 3, "disagree": 0}, "on_each_pair's_order": {"agree": 3, "disagree": 0}, "mean_difference": -0.227, "mean_absolute_difference_as_percent_of_the_mean_size": 13.6, "mean_absolute_difference_in_changes_between_members_as_percent_of_their_mean_size": 30.6}, "CCSD(T) against ωB97M-V": {"on_each_member's_sign": {"agree": 3, "disagree": 0}, "on_each_pair's_order": {"agree": 3, "disagree": 0}, "mean_difference": -0.1, "mean_absolute_difference_as_percent_of_the_mean_size": 6.4, "mean_absolute_difference_in_changes_between_members_as_percent_of_their_mean_size": 25.2}}}, {"quantity": "the peak of the total cross section for ionisation by electrons, in Å²", "methods_and_checks": ["The binary-encounter-Bethe (BEB) model, on PySCF's Hartree–Fock orbitals with its threshold moved to DFT's ionisation energy, or on G₀W₀'s levels from ωB97X-D3(BJ). Both have core potentials beyond Ne. On 1 measured peak cross section of a transition metal's compound, BEB on Hartree–Fock's levels is off by 0.30 Å² (2.0%), but that is too few to judge."], "members": [{"member": "RuH2", "BEB on Hartree–Fock's levels": 7.44, "BEB on G₀W₀'s levels": 8.46}, {"member": "Ru(O)H2", "BEB on Hartree–Fock's levels": 7.09, "BEB on G₀W₀'s levels": 8.38}, {"member": "RuO2H2", "BEB on Hartree–Fock's levels": 7.32, "BEB on G₀W₀'s levels": 8.59}], "agreement": {"BEB on G₀W₀'s levels against BEB on Hartree–Fock's levels": {"on_each_member's_sign": {"agree": 3, "disagree": 0}, "on_each_pair's_order": {"agree": 2, "disagree": 1}, "mean_difference": 1.19, "mean_absolute_difference_as_percent_of_the_mean_size": 16.4, "mean_absolute_difference_in_changes_between_members_as_percent_of_their_mean_size": 77.1}}}, {"quantity": "the mean static electronic polarisability, in Å³", "methods_and_checks": ["ωB97M-V without its VV10 term, in PySCF, with all electrons in x2c-TZVPPall and diffuse functions. The polarisability is the electronic part alone, from the dipole in small static fields. The check that follows covers only the members that are marked as within it. On 16 measured polarisabilities (of hydrides, halides, three metallocenes and OsO4), ωB97M-V is off by a mean of 0.31 Å³ (3.6%), which passes the limit of 6% that was set beforehand, as do its trends."], "members": [{"member": "RuH2", "ωB97M-V": 6.13}, {"member": "Ru(O)H2", "ωB97M-V": 6.44}, {"member": "RuO2H2", "ωB97M-V": 6.53}]}]}